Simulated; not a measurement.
{"formula": "AuSeO4", "space_group": "P-1", "property": "spin–orbit splittings at the band edges", "method": {"name": "r²SCAN with spin–orbit coupling", "program": "dft", "known_error": "In our tests on 11 semiconductors with no atom heavier than tellurium, r²SCAN's split-off energies were typically 5% under the measured ones (in Carrier and Wei, arXiv:cond-mat/0403409), while its gaps are usually too narrow, and its spin splittings have had only one test against measurement (Sakano et al., arXiv:1205.3005)."}, "notes": ["The bands, and so the gap, were made self-consistent with spin–orbit coupling, with no atom moved.", "The crystal has an inversion, which with time reversal keeps every level twofold, so no band's spins are split.", "Coordinates of k are in the reciprocal axes of the conventional cell."], "caution": "The crystal's structure or ground state is in some doubt; see the notes after the results.", "structure": {"cell": {"a": 4.874, "b": 5.095, "c": 8.093, "alpha": 91.05, "beta": 99.63, "gamma": 111.78}, "sites": [["Au", "1a", 0, 0, 0], ["Au", "1g", 0, 0.5, 0.5], ["Se", "2i", 0.4284, 0.047, 0.7422], ["O", "2i", 0.2059, 0.7073, 0.7356], ["O", "2i", 0.2014, 0.9048, 0.2142], ["O", "2i", 0.3829, 0.2122, 0.5798], ["O", "2i", 0.3863, 0.2019, 0.9202]], "relaxed_in": "r²SCAN+rVV10", "starting_structure": "a calculated one from the Alexandria database"}, "values": {"r²SCAN_gap_without_the_coupling_eV": 0.39, "r²SCAN_gap_with_the_coupling_eV": 0.33, "valence_top_at": "zone-boundary point k = (0.5, −0.5, 0)", "conduction_bottom_at": "zone-boundary point k = (0.5, 0, −0.5)", "valence_spin_splitting_meV": 0, "valence_spin_splitting_coefficient_α_eV_Å": 0, "conduction_spin_splitting_meV": 0, "conduction_spin_splitting_coefficient_α_eV_Å": 0}, "ground_state": {"method": "r²SCAN+rVV10", "program": "dft", "energy_above_hull_meV_per_atom": 110, "magnetic_order": "none"}, "notes_on_the_results": {"notes": ["Without the coupling, neither edge is a threefold level that lies clear of the other bands, so no split-off energy is given.", "The remaining notes are on the crystal's structure and ground state.", "In r²SCAN+rVV10, a gap as narrow as this crystal's is often half the real one, or less."]}, "run_times": {"this_property": ["r²SCAN single point (12 atoms, 48 k-points): 10 s on 4 vCPUs (AMD EPYC).", "r²SCAN single point (12 atoms, 224 k-points): 7 s on 16 vCPUs (AMD EPYC).", "r²SCAN single point with band energies, 4 runs (12 atoms, 144 k-points): from 8 s (bands at 15 k-points) to 13 s (bands at 119 k-points) on 16 vCPUs (AMD EPYC), summing to 41 s.", "r²SCAN+SOC single point with band energies (12 atoms, 90 k-points, with a search for the band edges over many further k-points): 18 s on 16 vCPUs (AMD EPYC).", "Together these used 18 vCPU-minutes."]}}